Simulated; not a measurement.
{"formula": "BaGaSbO5", "space_group": "C2/c", "property": "Seebeck coefficient against doping and temperature", "of": {"carriers": "electrons"}, "method": {"name": "Boltzmann equation at a constant relaxation time, on r²SCAN's bands with spin–orbit coupling", "program": "The DFT code and BoltzTraP2 26.3.1", "known_error": "In our only tests with gaps over 1 eV in r²SCAN, on three oxides and TiCoSb, whose gaps reach 2.2 eV, it fell short of all 14 measured coefficients, typically by a third."}, "notes": ["BoltzTraP2 interpolated the bands from 178 k-points that symmetry leaves distinct, and misses further points near the edges by about 1 meV.", "Each mass is that of one parabolic band with as many electrons and the same conductivity or Seebeck coefficient.", "The values without an axis are for grains of all orientations side by side. In so low a symmetry the axes are the conductivity's principal ones, which are found anew at each doping and temperature.", "While one sign of carrier conducts, the coefficient depends on how the relaxation time changes with energy, and not on its length. The second set of values has scattering in proportion to the density of states, which in doped crystals missed measurements by more, nearly always falling short, and sometimes had the wrong sign.", "The highest power factor is sought among the dopings of 10¹⁷ to 10²¹ per cm³ that give the coefficient the carriers' own sign, and leave the Fermi level within 0.5 eV of the gap.", "Doping only moves the Fermi level in the static crystal's bands, which is crude at 10²¹ per cm³. Phonon drag and polarons are left out, and whether the crystal can be so doped or so heated isn't calculated.", "The remaining notes are on the crystal's structure and ground state.", "The gap in r²SCAN is typically 20 to 30% too narrow, by our tests."], "caution": "Some of these results are doubtful; see the notes after them.", "values": {"net_doping_per_cm3": [1e+18, 1e+19, 1e+20, 1e+21], "seebeck_coefficient_microvolt_per_K": {"300 K": [-355, -170, -49, null], "600 K": [-446, -252, -93, null], "900 K": [-500, -304, -130, null]}, "seebeck_coefficient_with_scattering_by_density_of_states_microvolt_per_K": {"300 K": [-306, -130, -28, null], "600 K": [-395, -205, -58, null], "900 K": [-447, -253, -87, null]}, "seebeck_coefficient_by_axis_microvolt_per_K": {"best conducting": {"300 K": [-355, -170, -49, null], "600 K": [-446, -252, -93, null], "900 K": [-500, -304, -130, null]}, "second": {"300 K": [-355, -170, -49, null], "600 K": [-446, -252, -93, null], "900 K": [-500, -304, -130, null]}, "third": {"300 K": [-356, -170, -49, null], "600 K": [-446, -253, -93, null], "900 K": [-500, -305, -131, null]}}, "conductivity_over_relaxation_time_1e18_per_ohm_m_s": {"300 K": [0.081, 0.8, 7.3, null], "600 K": [0.078, 0.77, 7.2, null], "900 K": [0.075, 0.74, 7.0, null]}, "conductivity_over_relaxation_time_by_axis_1e18_per_ohm_m_s": {"best conducting": {"300 K": [0.084, 0.83, 7.6, null], "600 K": [0.081, 0.8, 7.5, null], "900 K": [0.078, 0.77, 7.3, null]}, "second": {"300 K": [0.083, 0.82, 7.5, null], "600 K": [0.08, 0.79, 7.4, null], "900 K": [0.077, 0.76, 7.2, null]}, "third": {"300 K": [0.075, 0.74, 6.8, null], "600 K": [0.072, 0.71, 6.7, null], "900 K": [0.069, 0.69, 6.5, null]}}, "fermi_level_above_the_conduction_band_bottom_eV": {"300 K": [-0.04, 0.03, 0.21, null], "600 K": [-0.14, -0.01, 0.2, null], "900 K": [-0.26, -0.07, 0.19, null]}, "conductivity_mass_in_electron_masses": {"300 K": [0.35, 0.35, 0.38, null], "600 K": [0.36, 0.37, 0.39, null], "900 K": [0.38, 0.38, 0.4, null]}, "seebeck_mass_in_electron_masses": {"300 K": [0.34, 0.34, 0.35, null], "600 K": [0.35, 0.35, 0.36, null], "900 K": [0.35, 0.35, 0.36, null]}, "highest_power_factor_over_relaxation_time_1e10_W_per_m_K2_s": {"300 K": 2.4, "600 K": 6.6, "900 K": 12}, "doping_at_that_power_factor_per_cm3": {"300 K": 2e+19, "600 K": 5e+19, "900 K": 9e+19}, "seebeck_coefficient_at_that_power_factor_microvolt_per_K": {"300 K": -133, "600 K": -133, "900 K": -135}, "gap_of_these_bands_eV": 2.68}, "structure": {"cell": {"a": 7.058, "b": 9.5, "c": 7.449, "beta": 113.94}, "sites": [["Ba", "4e", 0, 0.3373, 0.25], ["Ga", "4e", 0, 0.6938, 0.25], ["Sb", "4a", 0, 0, 0], ["O", "4e", 0, 0.0626, 0.25], ["O", "8f", 0.0929, 0.1941, 0.5986], ["O", "8f", 0.2048, 0.4294, 0.9131]], "relaxed_in": "r²SCAN", "starting_structure": "a calculated one from the Alexandria database"}, "ground_state": {"method": "r²SCAN", "program": "dft", "energy_above_hull_meV_per_atom": 37, "magnetic_order": "none"}, "notes_on_the_results": {"notes": ["The bands have a gap of 2.68 eV, against a gap of 2.68 eV without spin–orbit coupling.", "Within 0.3 eV of their bottom, the conduction bands have minima at Γ (one valley).", "A null Seebeck coefficient at one doping is where the Fermi level would lie over 0.5 eV beyond the gap, which wasn't calculated."]}, "run_times": {"this_property": ["r²SCAN+SOC single point with band energies, 3 runs (16 atoms, 45 k-points): from 45 s (bands at 115 k-points) to 61 s (bands at 55 k-points) on 16 vCPUs (Intel Xeon), summing to 2.6 min.", "BoltzTraP2, band interpolation and Boltzmann transport (16 atoms, 14 bands, 178 irreducible k-points): 7 s on 4 vCPUs (AMD EPYC).", "BoltzTraP2, band interpolation and search for valleys (16 atoms, 14 bands, 178 irreducible k-points): 4 s on 4 vCPUs (AMD EPYC).", "Together these used 42 vCPU-minutes."]}}